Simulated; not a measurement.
{"formula": "Sn3AsSe2", "space_group": "C2/c", "property": "relaxed structure and formation energy", "method": {"name": "r²SCAN+rVV10", "program": "dft"}, "notes": ["A learned potential took the relaxation's first steps, and DFT finished it. No distortion of lower symmetry was looked for, except any that an order of spins or orbitals brings, so the crystal may be unstable against one.", "The values with spin–orbit coupling rest on a further run, with no atom moved. All the others leave it out.", "The hull is built from a list of measured and predicted phases of these elements, in the same method. Most of those were relaxed by a learned potential and then loosely by DFT, which in a few left the potential's cell as it was.", "The states at the Fermi level are averaged over about 0.1 eV.", "A label such as Sn1 counts that element's sites, in the structure's order.", "The formation energy is relative to grey Sn, grey As and trigonal Se.", "Our list of phases has no other structure of this formula, so none was compared."], "structure": {"cell": {"a": 7.287, "b": 12.53, "c": 7.122, "beta": 109.51}, "sites": [["Sn", "4c", 0.25, 0.25, 0], ["Sn", "8f", 0.2339, 0.0782, 0.4954], ["As", "4e", 0, 0.9155, 0.25], ["Se", "4e", 0, 0.2463, 0.25], ["Se", "4e", 0, 0.5857, 0.25]], "relaxed_in": "r²SCAN+rVV10", "before_relaxation": {"source": "a calculated one from the Alexandria database", "space_group": "C2/c", "cell": {"a": 7.366, "b": 12.581, "c": 7.269, "beta": 109.3}, "sites": [["Sn", "4c", 0.25, 0.25, 0], ["Sn", "8f", 0.2342, 0.0783, 0.4948], ["As", "4e", 0, 0.9149, 0.25], ["Se", "4e", 0, 0.2471, 0.25], ["Se", "4e", 0, 0.5849, 0.25]]}}, "values": {"formation_energy_eV_per_atom": -0.294, "energy_above_hull_meV_per_atom": 56, "cohesive_energy_eV_per_atom": 3.44, "band_gap_eV": 0.0, "states_at_fermi_level_per_eV_per_atom": 0.37, "unenhanced_sommerfeld_coefficient_mJ_per_K2_per_mol_of_atoms": 0.86, "density_g_per_cm3": 6.38, "volume_Å3_per_atom": 25.54, "magnetic_order": "none", "formation_energy_with_spin_orbit_eV_per_atom": -0.286, "band_gap_with_spin_orbit_eV": 0.0, "states_at_fermi_level_with_spin_orbit_per_eV_per_atom": 0.37, "dimensions_of_bonding": 3, "is_polar": false, "nearest_neighbours_Å": {"Sn–As": 2.85, "Sn–Se": 2.9}, "neighbours": {"Sn1": "4 Se (2 at 2.93 and 2 at 2.94 Å) and 2 As at 2.94 Å [SnSe₄As₂ octahedron]", "Sn2": "2 As at 2.85 and 2.87 Å and 4 Se at 2.90 to 3.09 Å [SnAs₂Se₄ octahedron, angles 85 to 93°]", "As": "6 Sn (2 at 2.85, 2 at 2.87 and 2 at 2.94 Å)", "Se1": "6 Sn (2 at 2.90, 2 at 2.94 and 2 at 3.09 Å)", "Se2": "6 Sn (2 at 2.93, 2 at 2.99 and 2 at 3.01 Å)"}, "shortest_distances_of_other_pairs_Å": {"Sn–Sn": 3.95}, "lowest_mixture_of_other_formulas": [{"formula": "SnSe", "space_group": "Pnma", "share_of_atoms": 0.667, "formation_energy_eV_per_atom": -0.478, "structure_is_from": "the Materials Project"}, {"formula": "SnAs", "space_group": "I4mm", "share_of_atoms": 0.333, "formation_energy_eV_per_atom": -0.094, "structure_is_by_analogy": true}], "energy_above_that_mixture_meV_per_atom": 56}, "notes_on_the_results": {"notes": ["Through its 2 As and 4 Se, each Sn shares edges with 12 Sn, and corners with 6 Sn (Sn–As/Se–Sn 176 to 178°).", "No lower state came from starting with parallel or opposed spins."], "on_the_method": {"known_error": "On compounds with a large volume per atom in our tests, it missed measured formation enthalpies by 0.06 eV per atom and volumes by 1.7% on average. Its competing phases and elements may have used any of our builds. Put on one zero, their energies agreed within 0.13 meV per atom in nine of ten, but about one magnetic run in fifty ended in another state."}}, "run_times": {"relaxation_and_ground_state": ["The learned potential PET-MAD, first guess at the structure, which DFT may not use (12 atoms): 11 s on 4 vCPUs (AMD EPYC).", "r²SCAN+rVV10 single point (12 atoms, 36 k-points, spin-polarised): 35 s on 4 vCPUs (Intel Xeon).", "r²SCAN+rVV10 single point, 12 runs: from 7 s (12 atoms, 120 k-points, light settings) to 54 s (24 atoms, 90 k-points, spin-polarised, light settings) on 16 vCPUs (Intel Xeon), summing to 4.0 min.", "r²SCAN+rVV10 relaxation, 2 runs (12 atoms, 5 steps): 26 s (5×5×5 k-mesh) and 26 s (288 k-points) on 16 vCPUs.", "r²SCAN+rVV10 single point with band energies (12 atoms, 180 k-points, bands at 241 k-points): 59 s on 16 vCPUs (Intel Xeon).", "r²SCAN+rVV10 single point with density of states (12 atoms, 4×4×4 k-mesh, 8×8×8 k-mesh for the density of states): 12 s on 16 vCPUs (Intel Xeon).", "r²SCAN+rVV10+SOC single point with density of states (12 atoms, 4×4×4 k-mesh, 8×8×8 k-mesh for the density of states): 56 s on 16 vCPUs (Intel Xeon).", "Together these used 1.9 vCPU-hours."]}}